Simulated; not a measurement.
{"formula": "BaMo6Te3S3", "space_group": "P-6", "property": "Bader charges", "method": {"name": "r²SCAN+rVV10, with Bader's analysis of the density", "program": "our DFT code", "known_error": "In our tests on over 100 crystals, our DFT code's and VASP's mean charges of an element differed by 0.01 e in the median, and by about 0.3 e at most, in perchlorates, where our DFT code's match a calculation with all the electrons."}, "notes": ["A Bader charge is not an oxidation state: in a salt it's usually smaller, and in an alloy it also counts how the atoms share the space.", "Our own script averages the atoms' charges, and gives any maximum of the density on a bond between two like atoms of a non-metal or metalloid to those atoms.", "Electrons between the atoms, as in an electride, count as an atom's unless the density has a maximum there.", "The values leave out spin–orbit coupling."], "caution": "The crystal's structure or ground state is in some doubt; see the notes after the results.", "structure": {"cell": {"a": 9.105, "c": 4.491}, "sites": [["Ba", "1a", 0, 0, 0], ["Mo", "3j", 0.1685, 0.4991, 0], ["Mo", "3k", 0.1637, 0.6648, 0.5], ["Te", "3k", 0.3299, 0.0275, 0.5], ["S", "3j", 0.0188, 0.6608, 0]], "relaxed_in": "r²SCAN+rVV10", "starting_structure": "a calculated one, made by putting other elements into a structure from the Materials Project or the Crystallography Open Database and relaxing it with the learned potential PET-OMat"}, "values": {"mean_charges_e": {"Ba": 1.43, "Mo": 0.62, "Te": -0.71, "S": -1.01}, "mean_basin_volumes_Å3": {"Ba": 27.1, "Mo": 14.7, "Te": 39.8, "S": 25.9}}, "ground_state": {"method": "r²SCAN+rVV10", "program": "our DFT code", "energy_above_hull_meV_per_atom": 24, "magnetic_order": "none"}, "notes_on_the_results": {"notes": ["The basins leave out 3% of the cell, where the density is under 0.001 electrons per bohr³.", "The remaining notes are on the crystal's structure and ground state.", "The ground state's bands, in r²SCAN+rVV10, touch or overlap only slightly, and that functional can close a real gap."]}, "run_times": {"this_property": ["Our DFT code, r²SCAN+rVV10 single point with Bader charges (13 atoms, 396 k-points): 28 s on 16 vCPUs (AMD EPYC)."]}}